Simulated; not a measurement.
{"formula": "MnB2", "space_group": "P6/mmm", "property": "relaxed structure and ground state", "method": {"name": "HSEsol", "program": "dft", "in_general": "The crystal is relaxed with density functional theory in a plane-wave PAW code, using HSEsol, a hybrid of PBEsol with a quarter of exact exchange at short range, with spin. DFT starts from a learned potential's guess (PET-MAD or PET-OMat) where that lies near the starting structure, and from the starting structure too where the guess goes far. A few collinear magnetic orders are tried wherever a moment survives, and the relaxation keeps the starting symmetry unless such an order lowers it. All this is at 0 K, for perfectly ordered crystals, without zero-point energy, spin–orbit coupling, a Hubbard U or long-range dispersion forces. Here r²SCAN relaxes each crystal first and searches its magnetic orders. HSEsol then relaxes it again on a coarser k-mesh, and its energy is corrected to the usual mesh by the change that r²SCAN shows between the two. In HSE06, where we tested it, that leaves an error of about 2 meV per atom in an insulator, and up to 20 in a metal. Where both functionals give a crystal no moments and a gap of over 0.15 eV, and r²SCAN shows that the coarser mesh displaces its structure, that is corrected in the same way.", "caveats": ["In a magnetic alloy or element, HSEsol has several states of the d orbitals, and one of lower symmetry may lie below this one. In our tests in HSE06 one did in four of eight such metals, by 0.04 to 0.21 eV per atom. Opposed spins can themselves lower the symmetry and reach such a state, so the difference between the two orders may be off by as much.", "HSEsol keeps HSE06's screening length, which HSE06's authors chose partly by its agreement with 13 solids' measured band gaps."]}, "notes": ["In a magnetic alloy or element, HSEsol has several states of the d orbitals, and one of lower symmetry may lie below this one. In our tests in HSE06 one did in four of eight such metals, by 0.04 to 0.21 eV per atom. Opposed spins can themselves lower the symmetry and reach such a state, so the difference between the two orders may be off by as much.", "HSEsol began from r²SCAN's result, and ran on a coarser k-mesh. Its energy is corrected to the usual mesh by the change that r²SCAN shows between the two, which in a metal leaves it uncertain by 5 to 20 meV per atom."], "values": {"volume_Å3_per_atom": 8.03, "density_g_per_cm3": 5.28, "formation_energy_eV_per_atom": -0.264, "band_gap_eV": 0.0, "magnetic_order": "antiferromagnetic", "net_spin_moment_μB_per_formula_unit": 0.0, "largest_atomic_spin_moment_μB": 3.4}, "structure": {"cell": {"a": 3.012, "c": 3.066}, "sites": [["Mn", "1a", 0, 0, 0], ["B", "2d", "1/3", "2/3", 0.5]], "relaxed_in": "HSEsol", "starting_structure": "a measured one from the Crystallography Open Database", "before_relaxation": {"space_group": "P6/mmm", "cell": {"a": 3.007, "c": 3.037}, "sites": [["Mn", "1a", 0, 0, 0], ["B", "2d", "1/3", "2/3", 0.5]]}}, "measured": ["Measured at an unlisted temperature: a = 3.007 Å and c = 3.037 Å (Acta Chemica Scandinavica, 1960; COD 9015638). The relaxed volume is 1.3% larger."], "notes_on_the_results": {"notes": ["Relaxed MnB₂: space group P6/mmm, 3 atoms in the primitive cell, 8.03 Å³ per atom, 5.28 g/cm³", "Neighbours: Mn has 12 B at 2.32 Å and 8 Mn (6 at 3.01 and 2 at 3.07 Å). B has 3 B at 1.74 Å and 6 Mn at 2.32 Å.", "Formation energy: −0.264 eV per atom, from antiferromagnetic δ-Mn (space group Im-3m, not its usual form) and α-rhombohedral B (space group R-3m).", "Magnetism: antiferromagnetic, with no net moment. Spins are parallel out to 3.01 Å, and opposed in all of the Mn–Mn pairs at 3.07 Å and in all at 4.30 Å. The spins form alternating (001) layers, 3.1 Å apart. The moments within atomic spheres, whose radii are about 0.4 of each atom's shortest bond and so grow with it, are Mn ±3.40 μB. r²SCAN searched the magnetic orders from nine collinear starts, and its best with opposed spins was then relaxed in HSEsol, as were parallel spins. In HSEsol it lies 324 meV per Mn below them, give or take 60 on these k-meshes. In r²SCAN itself, the best order with opposed spins lies 212 meV per Mn below parallel spins.", "r²SCAN had relaxed the crystal to 7.87 Å³ per atom.", "Band gap (HSEsol): none, as the valence and conduction bands overlap, by at least 0.04 eV."]}, "run_times": {"this_calculation": ["r²SCAN single point, 15 runs: from 3 s (6 atoms, 605 k-points, spin-polarised) to 12 s (3 atoms, 9,680 k-points, spin-polarised) on 4 vCPUs (AMD EPYC), summing to 98 s.", "r²SCAN relaxation, 2 runs (spin-polarised): 9 s (6 atoms, 882 k-points, 6 steps) and 10 s (3 atoms, 1,911 k-points, 9 steps) on 4 vCPUs (AMD EPYC).", "r²SCAN relaxation, 3 runs (spin-polarised): from 4 s (6 atoms, 800 k-points, 7 steps) to 10 s (6 atoms, 792 k-points, 9 steps) on 16 vCPUs (AMD EPYC), summing to 21 s.", "HSEsol single point, 4 runs (spin-polarised): from 65 s (3 atoms, 1,210 k-points) to 99 s (6 atoms, 605 k-points) on 16 vCPUs, summing to 5.1 min.", "HSEsol relaxation, 3 runs (spin-polarised): from 2.0 min (3 atoms, 10×10×10 k-mesh, 6 steps) to 8.2 min (3 atoms, 1,210 k-points, 8 steps) on 16 vCPUs (AMD EPYC), summing to 16 min.", "Together these used 5.9 vCPU-hours."]}}